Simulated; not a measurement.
{"step": "H in the O vacancy + H on a nearby anion → the vacancy + H₂, in a cell of charge +2", "site": "a vacancy of O", "place": "5.5 Å into the ZnO from interface 1, ZnO(11-20) under amorphous Al₂O₃", "stack": "amorphous Al₂O₃ on ZnO(11-20)", "series": ["the reactions of one O vacancy (at O71, a vacancy of O) in a stack of amorphous Al₂O₃ on ZnO(11-20), by the reagent", "the step H in the O vacancy + H on a nearby anion → the vacancy + H₂, in a cell of charge +2, at the O vacancy of ZnO in a stack of amorphous Al₂O₃ on ZnO(11-20), by its depth at interface 1, ZnO(11-20) under amorphous Al₂O₃"], "model": "The clean cell has 253 atoms and is 11.2 × 10.4 Å in the plane. It repeats 13 Å of ZnO and 12 Å of amorphous Al₂O₃, with no vacuum. The periodic stack has 13 Å of ZnO(11-20), at its own lattice, and 12 Å of amorphous Al₂O₃, with two abrupt interfaces and no hydrogen. The glass was melted and quenched between the crystal's faces, with springs to keep the crystal whole, on the learned potential NEP89, and then annealed on the learned potential PET-MAD, while a restraint kept the layers from polarising along the normal. This one was chosen from 8 that r²SCAN relaxed, by their energies, gaps, built-in fields and odd coordinations. r²SCAN aged it by keeping whichever of 210 local disturbances lowered it without ordering the glass further, and relaxed its atoms and its period. One that lowered it by 0.3 eV, at rough settings, wasn't kept. It is one model of many possible local structures. The disorder of so small a cell leaves a built-in field of about 0.7 V/nm in the film, in HSE06, which shifts its levels with depth.", "method": "Plane-wave PAW DFT in our DFT code, with waves that fade out about a cutoff of 510 eV and end at 561, the one k-point (¼, ¼, ¼) and 0.01 eV of Gaussian smearing. A model of springs sketched routes for this step, with its possible partners and the sides from which they meet. A learned potential followed those, and proposed 4 routes. The meta-GGA r²SCAN took a single point at each one's top, and relaxed the ends of each, with all atoms free in a fixed lattice. It ran a climbing-image nudged elastic band of five inner images on 3 of them, and the one with about the lowest top is given, with a preference for the named bonds and for low ends. The screened hybrid HSE06 then relaxed that route's ends and band again. The values in the double range-separated hybrid HISS are single points on HSE06's structures. A charge's periodic images are removed by this study's own solution of Komsa and Pasquarello's model for layered dielectrics. A band edge is the bulk's in the same functional, lined up by the potential in its layer. Every functional's start, top and end were solved with a search for lower electronic states. This is one step at one site of one model, and another mechanism can be lower. The energies have no vibrations, tunnelling or temperature.", "known_errors": "Against 10 measured activation energies of H₂'s reaction with dangling bonds and of the H's loss, with zero-point terms, HSE06 was 0.35 eV off on average (16% of their size). That missed our marks, but beat predicting no change between like cases. The others' mean misses were: HISS 0.36 eV (17%), r²SCAN 0.39 eV (18%). At the Si and Ge of a channel, its barriers counted from H₂ in the gas were on average 0.33 eV too low (21%), and its energies to free an H atom 0.48 eV too high (18%). Some of the measured barriers count from H₂ dissolved in the oxide, which could move that first error by 0.1 eV (6%) either way. Those are all in Si, SiGe, SiC or SiO₂, and no other material's, passivant's or step's energy was checked. In 162 cases drawn at random, a wider search from another seed found a top over 0.1 eV lower in r²SCAN for 11, by up to 1.05 eV (65% of its barrier). In 124 cases, VASP's r²SCAN barrier on the same structures differed by 0.01 eV on average (0.9%).", "notes": ["In r²SCAN another route's start, with the reactants placed otherwise, lies 0.47 eV under this one's, so the barrier from there is that much higher."], "conventions": "The reaction energy is the end's less the start's. Each is this route's own local minimum, with the reactants or the products side by side, and their lowest form can lie well under it. Atoms keep their numbers in the clean stack, but for added ones and the site's own H, which follow those, and z runs across the layers. Each near atom is given in one periodic image, so a bond may cross the cell's edge. An IAO charge is an atom's charge in our DFT code's intrinsic atomic orbitals. This thin cell's gap is wider than the bulk's, so it can hold a carrier on atoms that it would leave in a thick layer.", "bonds_in_HSE06": {"broken": ["Zn30–H254", "Zn48–H254", "O98–H255"], "formed": ["Zn62–O98", "H254–H255"]}, "barrier_eV": {"HSE06": 1.24, "HISS": 1.32, "r²SCAN": 1.07}, "reverse_barrier_eV": {"HSE06": 0.4, "HISS": 0.47, "r²SCAN": 0.41}, "agreement_of_the_functionals": {"spread_of_the_barrier": "0.25 eV, or 20% of HSE06's barrier", "all_give_the_reaction_energy_one_sign": true}, "paths": {"HSE06": {"distance_along_it_angstrom": [0.0, 0.6, 1.18, 1.9, 2.71, 3.32, 4.15], "uncorrected_energy_eV": [0.0, 0.07, 0.28, 1.19, 0.82, 0.76, 0.76], "lengths_angstrom": {"Zn30–H254": [1.92, 2.41, 2.75, 3.17, 2.84, 2.49, 2.35], "Zn33–H254": [2.62, 2.13, 2.08, 2.32, 2.43, 2.51, 2.45], "Zn38–H254": [2.11, 1.94, 1.82, 2.01, 2.3, 2.42, 2.35], "Zn48–H254": [1.81, 1.96, 2.31, 2.32, 2.42, 2.59, 3.15], "Zn62–O98": [2.89, 2.73, 2.58, 2.29, 2.05, 2.05, 2.06], "O98–H255": [0.97, 0.97, 0.98, 1.4, 2.18, 2.58, 3.07], "H254–H255": [2.38, 2.09, 1.69, 0.93, 0.76, 0.76, 0.76]}}, "r²SCAN": {"distance_along_it_angstrom": [0.0, 0.7, 1.33, 2.02, 2.7, 3.41, 4.11], "uncorrected_energy_eV": [0.0, 0.09, 0.28, 1.03, 0.71, 0.59, 0.59], "lengths_angstrom": {"Zn30–H254": [1.88, 2.43, 2.77, 3.15, 2.92, 2.5, 2.35], "Zn33–H254": [2.64, 2.02, 2.03, 2.3, 2.4, 2.49, 2.45], "Zn38–H254": [2.13, 1.9, 1.77, 1.96, 2.23, 2.41, 2.38], "Zn48–H254": [1.78, 2.01, 2.37, 2.35, 2.43, 2.58, 3.03], "Zn62–O98": [2.76, 2.67, 2.53, 2.25, 2.05, 2.05, 2.05], "O98–H255": [0.98, 0.97, 0.99, 1.39, 2.05, 2.53, 2.93], "H254–H255": [2.39, 2.09, 1.66, 0.94, 0.77, 0.76, 0.76]}}}, "hydrogen's_vibrations_in_r²SCAN": {"moving_atoms_with_all_others_held": ["H254", "H255"], "harmonic_modes_per_cm": {"start": [619, 808, 816, 910, 1112, 3413], "top": ["638i", 489, 672, 1209, 1349, 1782], "end": [117, 321, 344, 378, 427, 4131]}, "zero_point_energy_to_add_eV": {"barrier": {"H": -0.135, "D": -0.095}, "reverse_barrier": {"H": -0.013, "D": -0.01}, "reaction_energy": {"H": -0.122, "D": -0.086}}}, "rates": {"about": "Estimates as (kT/h) exp(−barrier/kT), with any zero-point term above, and with no entropy or tunnelling. They are for atoms that already lie as at that end, so the supply of a reactant isn't in them. A barrier under 0.15 eV has none, nor has a path with no top between its ends, or an end that is held or that lies over a dip. The isotope ratio is from the harmonic partition functions of the modes above. An error of 0.1 eV is a factor of 18 at 125 °C, and of 6 at 400 °C.", "forward at 125 °C": {"log10_per_second": {"HSE06": -1.1, "HISS": -2.1, "r²SCAN": 1.1}, "spread_in_decades": 3.2, "rate_over_that_with_D_for_every_moving_H": 3.4}, "forward at 400 °C": {"log10_per_second": {"HSE06": 4.9, "HISS": 4.3, "r²SCAN": 6.1}, "spread_in_decades": 1.8, "rate_over_that_with_D_for_every_moving_H": 2.2}, "reverse at 125 °C": {"log10_per_second": {"HSE06": 8.0, "HISS": 7.1, "r²SCAN": 7.9}, "spread_in_decades": 0.9, "rate_over_that_with_D_for_every_moving_H": 2.3}, "reverse at 400 °C": {"log10_per_second": {"HSE06": 10.2, "HISS": 9.7, "r²SCAN": 10.2}, "spread_in_decades": 0.5, "rate_over_that_with_D_for_every_moving_H": 2.1}}, "electrons_in_HSE06": {"gap of ZnO, eV": 2.52, "start": {"iao_charges": {"H254": -0.64, "H255": 0.33, "Zn48": 1.42, "Zn30": 1.42, "Zn38": 1.42, "Zn33": 1.42, "O98": -1.13}, "localised orbitals over the valence edge of ZnO": [{"eV": 5.04, "spin": "both", "filling": 0.0, "largest_shares": {"H254": 0.07, "Zn33": 0.05, "Zn48": 0.04, "Zn38": 0.03}}]}, "top": {"iao_charges": {"H254": -0.34, "H255": 0.15, "Zn48": 1.43, "Zn30": 1.42, "Zn38": 1.44, "Zn33": 1.43, "O98": -1.29}, "localised orbitals over the valence edge of ZnO": [{"eV": 5.18, "spin": "both", "filling": 0.0, "largest_shares": {"H254": 0.06, "Zn48": 0.05, "Zn33": 0.03, "Zn38": 0.03}}]}, "end": {"iao_charges": {"H254": 0.01, "H255": -0.04, "Zn48": 1.42, "Zn30": 1.43, "Zn38": 1.43, "Zn33": 1.43, "O98": -1.43}, "localised orbitals over the valence edge of ZnO": [{"eV": 4.34, "spin": "both", "filling": 0.0, "largest_shares": {"H255": 0.09, "H254": 0.07, "Zn48": 0.05, "Zn30": 0.03}}]}}, "ends_in_HSE06": {"start": [{"atom": "H254", "bonds_angstrom": {"Zn48": 1.814, "Zn30": 1.925}, "bond_angles_degrees": [111.7]}, {"atom": "H255", "bonds_angstrom": {"O98": 0.972}}, {"atom": "Zn48", "bonds_angstrom": {"H254": 1.814, "O86": 1.916, "O96": 1.933, "O98": 2.026}, "bond_angles_degrees": [94.9, 109.3, 109.7, 110.4, 113.3, 117.7]}, {"atom": "Zn30", "bonds_angstrom": {"O95": 1.911, "H254": 1.925, "O70": 1.943, "O77": 1.954}, "bond_angles_degrees": [101.2, 110.2, 111.0, 111.1, 111.4, 111.5]}, {"atom": "Zn38", "bonds_angstrom": {"O78": 1.908, "O74": 1.931, "O93": 1.952}, "bond_angles_degrees": [113.4, 113.8, 114.4]}, {"atom": "Zn33", "bonds_angstrom": {"O79": 1.888, "O76": 1.905, "O87": 1.915}, "bond_angles_degrees": [115.1, 119.5, 121.3]}, {"atom": "O98", "bonds_angstrom": {"H255": 0.972, "Zn48": 2.026, "Zn51": 2.092, "Zn54": 2.095}, "bond_angles_degrees": [77.4, 90.5, 92.3, 112.5, 122.5, 124.1]}], "end": [{"atom": "H254", "bonds_angstrom": {"H255": 0.755}}, {"atom": "H255", "bonds_angstrom": {"H254": 0.755}}, {"atom": "Zn48", "bonds_angstrom": {"O98": 1.868, "O86": 1.884, "O96": 1.897}, "bond_angles_degrees": [118.1, 119.1, 119.9]}, {"atom": "Zn30", "bonds_angstrom": {"O95": 1.873, "O70": 1.889, "O77": 1.901}, "bond_angles_degrees": [118.8, 119.1, 120.1]}, {"atom": "Zn38", "bonds_angstrom": {"O93": 1.883, "O78": 1.898, "O74": 1.907}, "bond_angles_degrees": [115.5, 120.2, 121.3]}, {"atom": "Zn33", "bonds_angstrom": {"O79": 1.898, "O87": 1.9, "O76": 1.903}, "bond_angles_degrees": [117.4, 120.9, 121.5]}, {"atom": "O98", "bonds_angstrom": {"Zn48": 1.868, "Zn54": 1.987, "Zn51": 2.002, "Zn62": 2.061}, "bond_angles_degrees": [98.2, 102.1, 104.5, 105.3, 120.8, 122.3]}]}, "near_atoms_in_HSE06_angstrom": {"start": {"H255": [0.54, -0.26, 0.48], "H254": [-0.41, 0.41, -1.59], "O98": [-0.09, -0.03, 1.19], "Zn48": [-1.35, 0.88, -0.11], "Zn38": [1.65, 0.88, -1.53], "O93": [2.41, 0.14, 0.11], "Zn54": [1.69, 0.81, 1.88], "Zn51": [-0.27, -2.06, 1.7], "Zn33": [-0.35, -2.21, -1.6], "O87": [-1.26, -2.48, 0.06], "Zn43": [2.52, -1.88, 0.1], "O96": [-1.25, 2.79, 0.12], "O86": [-3.12, 0.18, 0.07], "O76": [1.55, -2.42, -1.53], "O99": [1.62, -2.56, 1.72], "O74": [1.51, 2.81, -1.52], "Zn62": [-1.33, 0.77, 3.68], "Zn34": [-0.35, 3.49, -1.53], "O78": [2.41, 0.19, -3.14], "Zn30": [-1.34, 0.88, -3.21], "O79": [-1.29, -2.4, -3.22], "Zn44": [2.49, 3.41, 0.09], "O114": [0.08, -0.28, 4.23], "O77": [-1.29, 2.83, -3.12], "Zn46": [4.34, 0.75, 0.14], "O70": [-3.16, 0.21, -3.15], "Zn56": [-4.07, 0.77, 1.73], "Zn47": [-1.29, -4.5, 0.1], "O95": [-0.41, 0.23, -4.75], "Zn37": [1.57, -4.44, -1.51], "O66": [-0.35, -4.96, -1.58], "Zn32": [4.31, 0.81, -3.14], "Zn29": [-1.32, -4.42, -3.25], "Zn26": [-3.18, 3.43, -3.19], "Zn24": [-4.13, 0.86, -4.8]}, "top, those over 0.1 Å from the start": {"H255": [0.0, 0.0, 0.0], "H254": [-0.01, 0.04, -0.93], "O98": [-0.26, 0.09, 1.37], "Zn48": [-1.62, 1.07, 0.38], "Zn38": [1.75, 0.86, -1.45], "O93": [2.52, 0.13, 0.14], "Zn54": [1.62, 0.73, 1.82], "Zn51": [-0.25, -1.93, 1.69], "O96": [-1.28, 2.9, 0.14], "O86": [-3.22, 0.17, 0.08], "Zn62": [-1.19, 0.71, 3.37], "Zn30": [-1.53, 1.01, -3.54]}, "end, those over 0.1 Å from the start": {"H255": [-0.34, 0.14, -1.48], "H254": [-0.05, -0.01, -2.16], "O98": [-0.32, 0.13, 1.6], "Zn48": [-1.51, 0.99, 0.44], "Zn38": [1.96, 0.99, -1.47], "Zn54": [1.56, 0.72, 1.82], "Zn51": [-0.26, -1.87, 1.69], "Zn33": [-0.34, -2.37, -1.58], "Zn62": [-1.18, 0.7, 3.38], "Zn30": [-1.58, 1.07, -3.59], "O114": [0.06, -0.28, 4.38]}}, "other_routes_in_r²SCAN": ["Its top lies 0.08 eV over the given one's.", "Its top lies 0.16 eV over the given one's."], "run_times": ["r²SCAN relaxation in our DFT code (253 atoms): 73 s on 16 vCPUs (AMD EPYC).", "r²SCAN single point with a search for lower states in our DFT code, 4 runs (253 to 254 atoms): 106 to 235 s each on 16 vCPUs (AMD EPYC, AMD EPYC 9755, Intel Xeon 6975P-C).", "sketches of the reaction's routes from a model of springs: 6 s on 2 vCPUs (Intel Xeon).", "searches for saddles and their ends with a learned potential, and not DFT (254 atoms): 41 s on one shared H100.", "r²SCAN single point in our DFT code, 4 runs (254 atoms): 61 to 208 s each on 16 vCPUs (Intel Xeon).", "r²SCAN relaxation of a reaction's end in our DFT code, 8 runs (254 atoms): 55 to 107 s each on 16 vCPUs (AMD EPYC, Intel Xeon).", "r²SCAN elastic band in our DFT code, 3 runs (254 atoms): 709 to 2,984 s each on 16 vCPUs (AMD EPYC, Intel Xeon).", "HSE06 relaxation in our DFT code (253 atoms): 286 s on 16 vCPUs (AMD EPYC).", "HSE06 single point with a search for lower states in our DFT code (253 atoms): 45 s on one H200.", "HSE06 relaxation of a reaction's end in our DFT code, 2 runs (254 atoms): 421 to 527 s each on 16 vCPUs (AMD EPYC 9755, Intel Xeon 6975P-C).", "HSE06 elastic band in our DFT code (254 atoms): 2,263 s on 32 vCPUs (AMD EPYC).", "HSE06 single point with a search for lower states in our DFT code, 3 runs (254 atoms): 564 to 820 s each on 32 vCPUs (AMD EPYC, Intel Xeon).", "HISS single point with a search for lower states in our DFT code, 3 runs (254 atoms): 703 to 984 s each on 32 vCPUs (AMD EPYC, Intel Xeon).", "HISS single point with a search for lower states in our DFT code (253 atoms): 56 s on one H200.", "r²SCAN displacements of hydrogen in our DFT code, 3 runs (254 atoms): 262 to 382 s each on 16 vCPUs (AMD EPYC, Intel Xeon, Intel Xeon 6975P-C)."]}